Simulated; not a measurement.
{"material": "amorphous SiO₂/largely crystalline HfO₂ with an oxide layer of 75% Lu and 25% V", "family": "dipole layers between amorphous silica and largely crystalline hafnia", "design": {"dopant": "Lu", "codopant": "V", "share": 25}, "added_cations_1e14_per_cm2": {"Lu": 5.44, "V": 1.81}, "method": "Learned potentials made this structure. NEP89 quenched the two films, and PET-MAD relaxed them, and then, with every mass set to 25 u, melted the middle of the stack at 5000 K, held it at 3200 K for 4.5 ps, cooled it to 1400 K in 9 ps and then to 100 K, and relaxed it. r²SCAN at 500 eV (PAW, Γ point, dipole correction) then relaxed it for up to 12 steps, towards 0.12 eV/Å. Atoms tagged 0 stayed where the potentials put them, and those tagged 2 moved as one body. The undoped stacks' and crystalline oxides' values were calculated beforehand in the DFT code, with the same PAW files. A threshold shift is the vacuum step of a blank, which is the same stack with a layer of HfO₂, less this stack's.", "check_against_measurements": "This method missed its check: for six elements, differences between mean shifts were 0.32 V off, where 0.25 was allowed and predicting no change gives 0.44. That supports a large change's direction, and not its size. The other quantities are unchecked. No measured shift was compared for Lu. No measured shift was compared for V.", "limits": "There is no silicon channel, gate metal or fixed charge, and the layer was put at the interface by hand. The potentials have no explicit long-range electrostatics. PET-MAD's energies favour large dipoles more than r²SCAN's do, so it probably exaggerates differences between layers. The slab's free faces can set its gap. The melt's height is fixed by an assumed volume for each oxide, which the added thickness mostly repeats.", "note": "This is one small glass. Its step scatters from glass to glass by 0.6 to 1.2 V, depending on the layer, so only the mean of many is a prediction. A state's shares are as the DFT code divides it among the atoms, and another division would give other shares.", "zero_of_the_shifts": "The blank only adds HfO₂ to HfO₂, which should shift nothing, yet its vacuum step lies 0.26 ± 0.05 V from that of the stack with no layer, for an unknown cause. So the zero of these shifts is unsure by about that much, and those from the blank were mostly more negative than the measured ones. This layer's mean shift is negative from the blank and positive from the stack with no layer, so the calculation doesn't show which way it moves a threshold.", "threshold_shift_of_all_cells_V": {"mean": -0.107, "standard_error": 0.081, "cells": 127, "mean_from_the_stack_with_no_layer": 0.166}, "r2SCAN": {"vacuum_step_hafnia_less_silica_eV": -0.697, "slab_gap_eV": 2.054, "highest_filled_state_shares": {"O": 0.96, "Si": 0.0, "Hf": 0.04, "Lu": 0.0, "V": 0.0}, "lowest_empty_state_shares": {"O": 0.26, "Si": 0.0, "Hf": 0.03, "Lu": 0.0, "V": 0.7}, "threshold_shift_V": -0.896, "largest_force_left_eV_per_angstrom": 0.102, "dopants": {"Lu": {"effective_coordination_number": 4.85, "oxygen_bond_angstrom": 2.189, "share_of_its_oxygens_on_Si": 0.36, "share_of_its_oxygens_on_Hf": 0.59}, "V": {"effective_coordination_number": 3.67, "oxygen_bond_angstrom": 1.714, "share_of_its_oxygens_on_Si": 0.12, "share_of_its_oxygens_on_Hf": 0.62}}, "Si_O_Si_bridges": 43, "oxygens_on_one_Si": 11, "O_O_bonds": 0}, "structure_from_the_learned_potentials": {"cell_angstrom": [10.5, 10.5, 29.0], "elements": "O O O Si O O Si O O Si Si Si O O Si Si O Si O Si O Si Si Si O O Si O Si O O O Si Si O O Si O O Si O O Si O O O O O O O O O O Si O Si Si O O Si O O O O O O O O Si O O O O O O O Hf Hf Hf Hf Hf Hf O Hf O Hf O O O O Hf O Hf O O O Hf O O Hf O O O O O O Hf Hf O O O O Hf Hf O O O O O O O O O O Hf O O O O O Hf Hf Hf Hf O Hf O Hf O O O O O Hf Lu O O Lu O Lu O O O O O V O O Lu Lu O O V Lu O O", "tags": "1001000010000011101111011111001000101000010000101111001100011000011101012112222121111112122211222211221111112121212121112122212122112222121212211111111111111111111111", "positions_angstrom": [[10.45, 1.358, 12.225], [1.394, 6.51, 7.389], [8.62, 4.161, 5.132], [0.721, 6.638, 11.125], [8.257, 10.079, 8.671], [5.277, 7.773, 5.603], [3.845, 8.242, 6.171], [9.301, 0.424, 6.57], [4.913, 8.289, 10.142], [4.896, 7.31, 8.882], [1.675, 0.043, 8.757], [8.517, 4.153, 8.26], [9.757, 8.275, 7.303], [2.667, 0.768, 7.72], [8.188, 9.941, 10.347], [7.225, 2.464, 11.028], [8.632, 3.178, 11.562], [6.628, 7.547, 6.457], [4.316, 5.899, 9.439], [0.954, 1.754, 11.061], [4.054, 2.113, 9.868], [1.973, 4.931, 16.589], [4.367, 3.67, 6.174], [5.758, 8.233, 11.617], [9.63, 9.653, 11.06], [10.477, 5.233, 11.509], [9.73, 4.052, 10.732], [0.168, 7.661, 12.245], [2.022, 5.938, 6.006], [6.277, 7.185, 8.024], [7.121, 8.869, 10.833], [3.202, 4.806, 6.04], [3.911, 0.792, 6.71], [8.727, 9.536, 7.221], [6.509, 2.693, 9.584], [3.847, 7.892, 7.775], [10.436, 9.281, 12.504], [3.892, 2.138, 5.752], [4.679, 3.568, 7.764], [0.535, 7.675, 8.11], [0.061, 2.708, 6.3], [6.435, 3.018, 12.328], [7.195, 4.681, 5.802], [7.486, 8.92, 6.39], [1.434, 8.998, 8.353], [0.747, 5.16, 5.29], [9.415, 9.745, 13.768], [3.81, 9.864, 5.929], [0.257, 7.092, 9.619], [7.679, 0.884, 11.086], [4.883, 9.305, 12.521], [0.29, 2.984, 10.161], [7.202, 4.192, 7.34], [10.064, 4.243, 5.951], [6.772, 7.728, 12.968], [3.859, 5.78, 11.0], [5.148, 2.332, 8.692], [7.341, 6.294, 5.741], [0.371, 0.977, 8.556], [3.663, 2.663, 11.343], [1.802, 0.483, 10.338], [2.702, 7.331, 5.417], [9.688, 4.899, 7.403], [8.979, 2.593, 8.376], [5.714, 4.137, 5.324], [2.346, 6.369, 11.203], [4.039, 4.233, 11.406], [8.652, 4.784, 9.718], [9.943, 1.676, 7.425], [5.036, 6.546, 11.882], [5.21, 1.019, 7.706], [2.126, 2.612, 11.75], [10.111, 0.75, 23.868], [9.854, 9.742, 20.15], [7.936, 2.795, 18.972], [1.362, 3.143, 21.852], [3.114, 4.56, 22.334], [1.362, 1.898, 23.44], [8.368, 7.142, 23.443], [5.407, 2.368, 14.014], [6.614, 4.561, 22.333], [8.612, 1.042, 19.854], [2.433, 1.994, 18.529], [8.31, 4.77, 19.291], [2.728, 9.65, 20.179], [2.135, 7.768, 19.939], [6.958, 10.311, 20.109], [8.373, 8.392, 21.861], [8.678, 4.374, 17.135], [1.364, 5.671, 22.053], [10.115, 9.806, 22.346], [1.365, 8.392, 21.86], [1.31, 3.362, 19.633], [5.808, 1.474, 17.392], [10.118, 8.438, 23.823], [3.113, 8.44, 23.816], [8.363, 1.895, 23.438], [3.111, 3.193, 23.808], [6.274, 3.309, 15.766], [4.865, 4.869, 16.124], [10.112, 3.191, 23.814], [4.862, 0.422, 22.05], [7.222, 9.118, 16.313], [10.056, 4.417, 20.153], [0.116, 7.138, 19.791], [0.133, 1.598, 19.544], [4.727, 5.03, 19.438], [7.639, 2.366, 16.946], [4.865, 5.675, 22.045], [3.956, 1.391, 15.079], [6.611, 3.192, 23.804], [0.715, 0.124, 16.919], [3.111, 9.808, 22.342], [3.521, 8.382, 16.929], [3.118, 5.998, 23.862], [6.567, 4.747, 20.24], [8.365, 0.418, 22.054], [4.004, 9.011, 15.122], [5.312, 8.175, 17.724], [1.844, 8.468, 18.096], [3.113, 0.752, 23.864], [6.056, 6.508, 15.384], [1.361, 0.42, 22.055], [4.86, 3.148, 21.85], [6.613, 9.809, 22.342], [9.472, 8.596, 17.9], [6.615, 5.998, 23.861], [8.007, 6.86, 18.99], [8.369, 3.143, 21.852], [8.366, 5.671, 22.05], [1.57, 0.163, 18.638], [3.855, 1.931, 17.04], [4.862, 1.898, 23.434], [4.866, 7.144, 23.44], [10.114, 5.996, 23.866], [10.115, 4.558, 22.338], [3.702, 6.736, 19.456], [1.365, 7.143, 23.444], [2.934, 3.734, 16.022], [6.616, 8.44, 23.814], [3.02, 4.275, 20.249], [4.864, 8.397, 21.858], [6.611, 0.752, 23.862], [7.031, 7.196, 17.056], [6.117, 9.166, 14.386], [1.362, 4.612, 18.041], [1.422, 9.759, 12.911], [3.282, 10.349, 13.464], [8.874, 6.824, 16.054], [8.717, 1.283, 13.353], [6.642, 0.753, 14.046], [4.253, 1.649, 12.472], [8.838, 1.621, 15.504], [8.518, 4.847, 14.349], [0.642, 5.191, 15.626], [9.318, 8.118, 19.454], [3.098, 6.196, 16.519], [3.625, 10.393, 17.61], [9.373, 10.077, 16.165], [6.482, 5.659, 13.396], [4.886, 4.45, 14.119], [8.256, 0.542, 17.903], [9.364, 5.264, 15.719], [6.119, 10.115, 18.207], [4.482, 3.727, 17.927], [6.006, 5.596, 17.778]]}, "structure_after_r2SCAN": {"cell_angstrom": [10.5, 10.5, 29.0], "elements": "O O O Si O O Si O O Si Si Si O O Si Si O Si O Si O Si Si Si O O Si O Si O O O Si Si O O Si O O Si O O Si O O O O O O O O O O Si O Si Si O O Si O O O O O O O O Si O O O O O O O Hf Hf Hf Hf Hf Hf O Hf O Hf O O O O Hf O Hf O O O Hf O O Hf O O O O O O Hf Hf O O O O Hf Hf O O O O O O O O O O Hf O O O O O Hf Hf Hf Hf O Hf O Hf O O O O O Hf Lu O O Lu O Lu O O O O O V O O Lu Lu O O V Lu O O", "tags": "1001000010000011101111011111001000101000010000101111001100011000011101012112222121111112122211222211221111112121212121112122212122112222121212211111111111111111111111", "positions_angstrom": [[10.522, 1.298, 12.179], [1.394, 6.51, 7.389], [8.62, 4.161, 5.132], [0.739, 6.557, 11.096], [8.257, 10.079, 8.671], [5.277, 7.773, 5.603], [3.845, 8.242, 6.171], [9.301, 0.424, 6.57], [4.954, 8.272, 10.138], [4.896, 7.31, 8.882], [1.675, 0.043, 8.757], [8.517, 4.153, 8.26], [9.757, 8.275, 7.303], [2.667, 0.768, 7.72], [8.235, 9.842, 10.316], [7.279, 2.336, 10.96], [8.678, 3.062, 11.459], [6.628, 7.547, 6.457], [4.314, 5.885, 9.4], [1.016, 1.747, 11.039], [4.047, 2.1, 9.843], [2.121, 4.518, 16.383], [4.367, 3.67, 6.174], [5.864, 8.104, 11.563], [9.701, 9.582, 10.987], [10.498, 5.157, 11.492], [9.762, 3.992, 10.687], [0.171, 7.558, 12.221], [2.022, 5.938, 6.006], [6.277, 7.185, 8.024], [7.232, 8.692, 10.754], [3.202, 4.806, 6.04], [3.911, 0.792, 6.71], [8.727, 9.536, 7.221], [6.535, 2.636, 9.548], [3.847, 7.892, 7.775], [10.487, 9.182, 12.424], [3.892, 2.138, 5.752], [4.679, 3.568, 7.764], [0.535, 7.675, 8.11], [0.061, 2.708, 6.3], [6.492, 2.88, 12.257], [7.195, 4.681, 5.802], [7.486, 8.92, 6.39], [1.434, 8.998, 8.353], [0.747, 5.16, 5.29], [9.479, 9.633, 13.678], [3.81, 9.864, 5.929], [0.275, 7.047, 9.604], [7.699, 0.759, 11.039], [5.067, 9.227, 12.454], [0.359, 2.965, 10.115], [7.202, 4.192, 7.34], [10.064, 4.243, 5.951], [6.879, 7.528, 12.879], [3.877, 5.721, 10.958], [5.148, 2.332, 8.692], [7.341, 6.294, 5.741], [0.371, 0.977, 8.556], [3.694, 2.623, 11.332], [1.854, 0.477, 10.323], [2.702, 7.331, 5.417], [9.688, 4.899, 7.403], [8.979, 2.593, 8.376], [5.714, 4.137, 5.324], [2.365, 6.296, 11.185], [4.114, 4.185, 11.376], [8.668, 4.776, 9.72], [9.943, 1.676, 7.425], [5.074, 6.47, 11.821], [5.21, 1.019, 7.706], [2.159, 2.634, 11.742], [10.407, 0.192, 23.626], [10.174, 9.289, 19.91], [8.243, 2.419, 18.818], [1.658, 2.586, 21.61], [3.41, 4.003, 22.091], [1.658, 1.34, 23.198], [8.664, 6.585, 23.201], [5.508, 2.127, 13.916], [6.91, 4.004, 22.09], [8.887, 0.639, 19.686], [2.652, 1.535, 18.373], [8.615, 4.407, 19.124], [2.979, 9.132, 19.943], [2.319, 7.271, 19.672], [7.276, 9.755, 19.901], [8.669, 7.834, 21.618], [8.802, 4.06, 16.969], [1.659, 5.113, 21.81], [10.41, 9.249, 22.104], [1.661, 7.835, 21.618], [1.577, 2.915, 19.416], [5.99, 1.085, 17.324], [10.414, 7.881, 23.58], [3.409, 7.883, 23.574], [8.659, 1.338, 23.196], [3.407, 2.635, 23.566], [6.362, 2.951, 15.676], [5.004, 4.544, 16.014], [10.408, 2.634, 23.571], [5.158, -0.135, 21.807], [7.415, 8.78, 16.175], [10.343, 3.944, 19.96], [0.278, 6.657, 19.519], [0.36, 1.149, 19.366], [4.997, 4.631, 19.288], [7.775, 2.031, 16.858], [5.161, 5.117, 21.803], [4.141, 1.011, 14.95], [6.907, 2.634, 23.562], [0.925, -0.269, 16.738], [3.407, 9.251, 22.1], [3.695, 8.017, 16.712], [3.414, 5.44, 23.619], [6.865, 4.281, 20.016], [8.661, -0.139, 21.812], [4.135, 8.674, 14.92], [5.486, 7.791, 17.49], [2.009, 8.033, 17.864], [3.409, 0.195, 23.622], [6.238, 6.141, 15.233], [1.657, -0.137, 21.813], [5.156, 2.591, 21.607], [6.909, 9.252, 22.099], [9.651, 8.2, 17.664], [6.911, 5.441, 23.618], [8.192, 6.467, 18.79], [8.665, 2.585, 21.61], [8.662, 5.114, 21.807], [1.768, -0.307, 18.467], [4.058, 1.556, 16.908], [5.158, 1.34, 23.192], [5.162, 6.587, 23.197], [10.41, 5.439, 23.623], [10.411, 4.0, 22.095], [3.913, 6.294, 19.232], [1.661, 6.586, 23.202], [3.107, 3.32, 15.865], [6.912, 7.883, 23.571], [3.289, 3.806, 20.03], [5.16, 7.839, 21.615], [6.907, 0.194, 23.62], [7.214, 6.818, 16.861], [6.27, 8.988, 14.301], [1.542, 4.195, 17.849], [1.483, 9.633, 12.8], [3.382, 10.133, 13.353], [9.04, 6.438, 15.796], [8.819, 1.221, 13.334], [6.803, 0.575, 13.951], [4.268, 1.531, 12.389], [9.038, 1.388, 15.451], [8.614, 4.394, 14.175], [0.772, 4.733, 15.43], [9.519, 7.704, 19.217], [3.217, 5.801, 16.311], [3.794, 9.979, 17.41], [9.547, 9.791, 16.016], [6.56, 5.404, 13.233], [5.003, 4.178, 14.01], [8.444, 0.188, 17.741], [9.497, 4.862, 15.514], [6.338, 9.69, 18.046], [4.671, 3.351, 17.779], [6.151, 5.266, 17.628]]}, "run_times": ["melt and quench of 2 cells with the learned potential PET-MAD, 64 runs (166 atoms): 2,154 to 5,784 s each on 4 vCPUs (AMD EPYC, Intel Xeon).", "r²SCAN relaxation, 128 runs (166 atoms): 105 to 1,331 s each on 16 vCPUs (AMD EPYC, Intel Xeon).", "HSE06 single point, 4 runs (166 atoms): 448 to 877 s each on 16 vCPUs (AMD EPYC, Intel Xeon)."]}